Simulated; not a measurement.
{"formula": "C", "space_group": "Fd-3m", "property": "refractive index and optical absorption", "method": {"name": "r²SCAN by independent particles, moved to HSE06's gap, without excitons, local fields, phonons or spin–orbit coupling", "program": "dft", "known_error": "In our tests on 54 crystals with direct gaps over 1.2 eV, it missed the refractive index measured below the gap by 3% on average, while Abbe numbers were about a quarter too high, and absorption near the edge was often only half the measured."}, "notes": ["The remaining notes are on the crystal's structure and ground state.", "A real form can lie above another if it is made at high pressure or temperature. DFT can also misrank two forms, as r²SCAN puts rutile above anatase, and hcp Co above bcc.", "The gap in r²SCAN is typically 20 to 30% too narrow, by our tests."], "caution": "The crystal's structure or ground state is in some doubt; see the notes after the results.", "structure": {"origin_choice": 2, "cell": {"a": 3.56}, "sites": [["C", "8a", 0.125, 0.125, 0.125]], "relaxed_in": "r²SCAN", "starting_structure": "a measured one from the Crystallography Open Database"}, "values": {"refractive_index_at_long_wavelengths": 2.3, "electronic_permittivity": 5.3, "refractive_index_at_589_nm": 2.33, "abbe_number": 69, "onset_of_direct_absorption_at_1_per_μm_eV": 7.0, "onset_above_band_gap_eV": 1.69, "onset_of_direct_absorption_at_10_per_μm_eV": 7.09, "direct_absorption_at_589_nm_per_μm": 0, "efficiency_of_an_ideal_solar_cell_0.5_μm_thick_by_direct_absorption_percent": 0.0}, "measured": ["The measured electronic permittivity is 5.7, at 300 K (quoted by Skelton et al., arXiv:2005.00277, 2020).", "The measured refractive index is 2.418, for visible light (quoted by Fleischer et al., U.S. Geological Survey Bulletin 1627, 1984).", "An index that is measured with visible or near-infrared light lies above its long-wavelength limit, and the more so the nearer the light is to the gap.", "Measured: electronic permittivity 5.5 (diamond).", "Measured: electronic permittivity 5.66 (diamond, square of optical refractive index).", "Measured: electronic permittivity 5.66 (diamond, square of refractive index).", "Measured: refractive index 2.417 (diamond, average index).", "Measured: refractive index 2.419 (diamond, visible).", "Measured: refractive index 2.42 (diamond, visible light)."], "ground_state": {"method": "r²SCAN", "program": "dft", "energy_above_hull_meV_per_atom": 113, "magnetic_order": "none"}, "notes_on_the_results": {"notes": ["Every transition is moved up by 1.10 eV, which makes the least direct gap 7.00 eV, as in HSE06. The band gap in HSE06 is 5.30 eV, and without phonons nothing is absorbed between the two.", "The transition across r²SCAN's least direct gap, at Γ, is allowed: its Kane energy 2|p|²/m is 18 eV, as a mean over polarisations. Several states lie at each end, and the Kane energy is summed over those at one end.", "Up to 14 eV, the mean ε₂, smoothed, has a peak of 30 at 12.9 eV.", "The onsets share the error of HSE06's gap. In our tests on crystals other than halides to which it gave 4 to 6 eV, HSE06 missed 14 measured band gaps by 0.4 eV on average, nearly always too narrow, and 28 edges of absorption by as much, either way.", "The remaining notes are on the crystal's structure and ground state.", "Another structure of this formula, a measured one (COD 1200018) in space group R-3m, whose strongest bonds, judged by their lengths, form layers, lies 113 meV per atom below the crystal."]}, "run_times": {"this_property": ["HSE06 single point with band energies (2 atoms, 432 k-points, bands at 2 k-points): 8 s on 16 vCPUs (Intel Xeon).", "r²SCAN single point with independent-particle optics, 2 runs (2 atoms, 11×11×11 k-mesh): 1 s (1 k-point for the optics, 4 empty bands) and 5 s (5 empty bands) on 4 vCPUs (Intel Xeon).", "Together these used 2.5 vCPU-minutes."]}}